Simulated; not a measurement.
{"formula": "Ag2FeF6", "space_group": "C2/m", "property": "electric field gradients and quadrupole couplings", "method": {"name": "r²SCAN+U (U = 2.5 eV on Fe)", "program": "dft", "known_error": "In our tests on 74 crystals, none a known magnet or with a U, 83 quadrupole couplings lay typically 10% from the measured ones, but small ones can be far off, and in four salts with nearly degenerate d orbitals Fe's Mössbauer splittings were mostly 1.6 to 3 times too large."}, "notes": ["The gradients are for atoms at rest. Vzz is the tensor's principal value of largest size. A site's number counts its element's sites in the structure's order.", "The gradients are those of the magnetic state, whose order, uneven filling of the orbitals or slight distortion can give a site a gradient or an asymmetry that the structure's symmetry forbids. Where it makes a site's atoms differ, the largest is given.", "The remaining notes are on the crystal's structure and ground state.", "r²SCAN+U can choose the wrong magnetic order, or give one to a crystal that really has none."], "caution": "Some of these results are doubtful; see the notes after them.", "values": {"sites": {"Ag": {"Vzz_1e21_V_per_m2": 8.13, "asymmetry": 0.43, "Vzz_axis": "towards a neighbouring F"}, "Fe": {"Vzz_1e21_V_per_m2": -3.07, "asymmetry": 0.11}, "F1": {"Vzz_1e21_V_per_m2": 10.0, "asymmetry": 0.49}, "F2": {"Vzz_1e21_V_per_m2": 10.7, "asymmetry": 0.68}}}, "structure": {"cell": {"a": 5.479, "b": 9.457, "c": 4.752, "beta": 94.23}, "sites": [["Ag", "4g", 0, 0.3438, 0], ["Fe", "2c", 0, 0, 0.5], ["F", "4i", 0.2789, 0, 0.2832], ["F", "8j", 0.1554, 0.1467, 0.7389]], "relaxed_in": "r²SCAN+U (U = 2.5 eV on Fe)", "starting_structure": "a calculated one, made by putting other elements into a structure from the Materials Project or the Crystallography Open Database and relaxing it with the learned potential PET-OMat"}, "ground_state": {"method": "r²SCAN+U", "program": "dft", "energy_above_hull_meV_per_atom": 39, "magnetic_order": "ferrimagnetic"}, "notes_on_the_results": {"notes": ["By Löwdin's projections, Ag's d orbitals hold 9.64 electrons, and dxy + dx²−y² − (dxz + dyz)/2 − dz² is +0.30, with z along the axis of Vzz. These counts move charge from anions to cations, so they compare only between sites with like neighbours, and to about 0.03 electron. A positive imbalance makes Vzz more positive, but uneven p orbitals, which aren't counted, often outweigh it.", "At Fe, F1 and F2, a coarser mesh of k-points may change the gradient by up to a quarter, or by 0.04 × 10²¹ V/m² where it is small.", "The remaining notes are on the crystal's structure and ground state.", "Another structure of this formula, one from OQMD in space group P4_2/mnm, lies 15 meV per atom below the crystal.", "The electrons with a U may settle in several states, and this is the lowest that a search found in this cell.", "The crystal comes out as a metal with its U, which suits insulators: a U favours moments, and an order of charges or orbitals that would open a gap can be missed."]}, "run_times": {"this_property": ["r²SCAN+U single point with electric field gradients, 2 runs (9 atoms, spin-polarised): 82 s (1,617 k-points) and 2.9 min (3,240 k-points) on 16 vCPUs (AMD EPYC).", "r²SCAN+U single point (9 atoms, 756 k-points, spin-polarised): 52 s on 16 vCPUs (AMD EPYC).", "Together these used 82 vCPU-minutes."]}}